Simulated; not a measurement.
{"formula": "NdCu4Al8", "space_group": "I4/mmm", "property": "Bader charges", "method": {"name": "r²SCAN, with Bader's analysis of the density", "program": "our DFT code", "known_error": "In our tests on ten compounds of lanthanides with 4f in the core, our DFT code's charge on the lanthanide was 0.03 to 0.08 e higher than VASP's, and no other element's differed by more."}, "notes": ["Sites are numbered by element in the order of the structure's list, and are given only where an element's atoms differ by 0.05 e or more.", "A Bader charge is not an oxidation state: in a salt it's usually smaller, and in an alloy it also counts how the atoms share the space.", "Our own script averages the atoms' charges, and gives any maximum of the density on a bond between two like atoms of a non-metal or metalloid to those atoms.", "Electrons between the atoms, as in an electride, count as an atom's unless the density has a maximum there.", "The remaining notes are on the crystal's structure and ground state.", "Nd is calculated as trivalent, with its 4f electrons held in the core, so their moment and levels are left out. Its PAW file is pslibrary's, regenerated with an added f projector that was set by agreement with VASP."], "values": {"mean_charges_e": {"Nd": 1.21, "Cu": -1.38, "Al": 0.54}, "charges_of_unlike_sites_e": {"Al1": 0.45, "Al2": 0.63}, "mean_basin_volumes_Å3": {"Nd": 19.5, "Cu": 18.2, "Al": 13.3}}, "structure": {"cell": {"a": 8.794, "c": 5.126}, "sites": [["Nd", "2a", 0, 0, 0], ["Cu", "8f", 0.25, 0.25, 0.25], ["Al", "8i", 0.3493, 0, 0], ["Al", "8j", 0.2785, 0.5, 0]], "relaxed_in": "r²SCAN", "starting_structure": "a calculated one from the Materials Project"}, "ground_state": {"method": "r²SCAN", "program": "our DFT code", "energy_above_hull_meV_per_atom": 0, "magnetic_order_without_4f_moments": "none"}, "run_times": {"this_property": ["Our DFT code, r²SCAN single point with Bader charges (13 atoms, 500 k-points): 46 s on 4 vCPUs (AMD EPYC)."]}}